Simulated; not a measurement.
{"formula": "CsTlSn2F6", "space_group": "Amm2", "property": "effective masses", "method": {"name": "r²SCAN+rVV10 without spin–orbit coupling or phonons, as the bare bands' conductivity masses, averaged over each edge's carriers at 300 K", "program": "The DFT code and BoltzTraP2 26.3.1", "known_error": "Without spin–orbit coupling, masses in compounds of Tl, Pb, Bi, Po or At can be far off, and in our tests on two lead chalcogenides were about four times the measured ones or more."}, "notes": ["A carrier's mass is the harmonic mean over directions.", "The distance to the next band is the least at one k-point, among the states within 0.1 eV of the edge.", "Spin–orbit coupling on its heavy atoms can change the masses markedly.", "Coordinates of k are in the reciprocal axes of the conventional cell.", "The remaining notes are on the crystal's structure and ground state.", "Without spin–orbit coupling, the gap in r²SCAN+rVV10 of a halide of Tl or Pb is typically about 10% too narrow.", "With spin–orbit coupling a gap in r²SCAN+rVV10 is usually too narrow, so it needn't be nearer the real one than the gap without."], "caution": "The crystal's structure or ground state is in some doubt; see the notes after the results.", "values": {"electron_mass_mₑ": 0.89, "electron_masses_by_direction_mₑ": {"along a": 0.65, "along c": 0.85, "along b": 1.5}, "electron_density_of_states_mass_mₑ": 0.91, "effective_density_of_conduction_states_at_300_K_per_cm3": 2.2e+19, "conduction_bottom_at": "zone-boundary point k = (0.5, 0, 1)", "distance_to_the_next_conduction_band_eV": 0.68, "hole_mass_mₑ": 1.4, "hole_masses_by_direction_mₑ": {"along b": 0.72, "along a": 1.8, "along c": 6.9}, "hole_density_of_states_mass_mₑ": 2.0, "effective_density_of_valence_states_at_300_K_per_cm3": 7e+19, "valence_top_at": "zone-boundary point k = (0.5, 0, 0)", "distance_to_the_next_valence_band_eV": 0.7}, "structure": {"cell": {"a": 4.386, "b": 8.401, "c": 11.006}, "sites": [["Cs", "2a", 0, 0, 0], ["Tl", "2a", 0, 0, 0.4462], ["Sn", "4e", 0.5, 0.2327, 0.7254], ["F", "2b", 0.5, 0, 0.2062], ["F", "2b", 0.5, 0, 0.827], ["F", "4d", 0, 0.2311, 0.2695], ["F", "4e", 0.5, 0.2968, 0.9045]], "relaxed_in": "r²SCAN+rVV10", "starting_structure": "a calculated one, made by putting other elements into a structure from the Materials Project or the Crystallography Open Database and relaxing it with the learned potential PET-OMat"}, "ground_state": {"method": "r²SCAN+rVV10", "program": "dft", "energy_above_hull_meV_per_atom": 30, "magnetic_order": "none"}, "notes_on_the_results": {"notes": ["The remaining notes are on the crystal's structure and ground state.", "The crystal's relaxation moved far from the starting structure.", "The crystal's strongest bonds, judged by their lengths, formed layers before its relaxation, and now form a three-dimensional network."]}, "run_times": {"this_property": ["r²SCAN+rVV10 single point with band energies (10 atoms, 54 k-points, bands at 54 k-points): 34 s on 4 vCPUs (Intel Xeon).", "r²SCAN+rVV10 single point with band energies, 4 runs (10 atoms, 54 k-points): from 17 s (bands at 249 k-points) to 20 s (bands at 320 k-points) on 16 vCPUs (Intel Xeon), summing to 73 s.", "BoltzTraP2, band interpolation and Boltzmann transport (10 atoms, 2 bands, 453 irreducible k-points): 4 s on 4 vCPUs (AMD EPYC).", "Together these used 22 vCPU-minutes."]}}